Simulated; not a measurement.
{"formula": "Y2O3", "space_group": "P-3m1", "property": "pair of antisites", "of": {"defect": "O and Y on each other's sites", "charge": 0}, "method": {"name": "r²SCAN supercell, relaxed in a fixed cell", "program": "dft", "known_error": "It wasn't checked against measurement; in our tests larger cells changed it by up to 0.52 eV, and may change it by more where the two atoms aren't neighbours or leave their sites."}, "notes": ["Only the neutral defect was calculated, though in a crystal with a gap a charged one may cost less.", "An element's sites are numbered in the order in which the structure lists them.", "The remaining notes are on the crystal's structure and ground state.", "The gap in r²SCAN is typically 20 to 30% too narrow, by our tests."], "caution": "The crystal's structure or ground state is in some doubt; see the notes after the results.", "structure": {"cell": {"a": 3.656, "c": 5.847}, "sites": [["Y", "2d", "1/3", "2/3", 0.2492], ["O", "1a", 0, 0, 0], ["O", "2d", "1/3", "2/3", 0.6467]], "relaxed_in": "r²SCAN", "starting_structure": "a calculated one from the Open Quantum Materials Database"}, "values": {"energy_to_exchange_two_nearby_atoms_eV": null}, "ground_state": {"method": "r²SCAN", "program": "dft", "energy_above_hull_meV_per_atom": 55, "magnetic_order": "none"}, "notes_on_the_results": {"notes": ["Its energy isn't settled. Of the 29 atoms over 5.1 Å away, it moves 3 by more than the 0.5 Å that is allowed. The largest such move is O's 1.12 Å, so the supercell may be too small for it, or the crystal unstable. In a supercell of 90 atoms that repeats every 11.0 Å, the calculation gave 11.74 eV for the exchange of O1–Y (4.47 Å). A lone swap's energy in this crystal may be very different, so nothing here counts as a value. A learned potential (PET-OMat) gave DFT its first guess. O1–Y (2.56 Å), O2–Y (2.20 Å), O2–Y (2.32 Å) and O2–Y (3.52 Å) don't count, since on relaxing one of the two atoms goes back to its own site. But the exchange of O1–Y (2.56 Å) then leaves another defect, with an atom of O 1.5 Å from the nearest O site. That takes only about 3.2 eV, on the relaxation's k-points and with no further check, so the crystal may disorder more easily than its swap suggests.", "The remaining notes are on the crystal's structure and ground state.", "The crystal lies 55 meV per atom above another structure of this formula, a measured one (COD 1513300) in space group Ia-3."]}, "run_times": {"this_property": ["The learned potential PET-OMat, relaxations of a supercell with an antisite pair, 2 runs (90 atoms, 3 defect positions): 73 s to 3.0 min each on 16 vCPUs (AMD EPYC).", "r²SCAN relaxation in a fixed cell, 7 runs (90 atoms, 9 k-points): from 50 s (5 steps) to 3.3 min (24 steps) on 16 vCPUs, summing to 13 min.", "r²SCAN single point, 13 runs (90 atoms): from 40 s to 70 s (both of those: 9 k-points, spin-polarised) on 16 vCPUs (AMD EPYC), summing to 11 min.", "r²SCAN single point, 2 runs (5 atoms): 7 s (162 k-points) and 9 s (324 k-points) on 4 vCPUs (AMD EPYC).", "Together these used 7.5 vCPU-hours.", "Its runs, timed or not, include those on the perfect crystal."]}}